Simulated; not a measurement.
{"conductor": "Rh (fcc)", "boundary": "Σ9 (221)[1-10] symmetric tilt boundary", "disorientation_deg": 38.9, "guest": "S", "series": ["The resistance that guests add to the Σ9 (221)[1-10] symmetric tilt boundary of Rh (fcc)", "The resistance that S adds to conductors' grain boundaries"], "method": "Landauer transmission at zero bias between two semi-infinite perfect crystals, from plane-wave PAW DFT in our DFT code, in r²SCAN, PBEsol and LAK (the meta-GGA of Lebeda, Aschebrock and Kümmel), all on one structure. The junction's potential comes from a slab of 79 atoms, with about 15 Å or more of each crystal, k-points that span 38 Å or more, a Gaussian smearing of 0.1 eV and no search for lower electronic states. Each crystal's potential comes from a bulk run of its own. The plane waves fade out smoothly around 450 eV in r²SCAN, 360 eV in PBEsol and 570 eV in LAK. The conductance per area, G, is averaged over the electrons' energies at 300 K, with the atoms at rest, and is summed over 726 inequivalent k-points in r²SCAN, which the program refined. With G₁ and G₂ the perfect crystals' ballistic conductances, the specific resistance is 1/G − (1/G₁ + 1/G₂)/2, a formula that takes the arriving electrons' directions to be randomised. 1 fΩ m² is 10⁻¹⁵ Ω m². Those sizes and methods are of the cell with 4.62 guests per nm². The clean boundary has the same cutoffs, in its own repeat.", "structure_found_by": "The clean boundary is flat, ordered and at 0 K. 1,850 trials on interatomic potentials, ranked by the learned potential PET-MAD, proposed its forms. r²SCAN relaxed the best in a periodic bicrystal, whose boundaries are about 12 Å apart, and this is the lowest that ended soundly, or the simplest that ties with it. It was then set between two perfect crystals at r²SCAN's lattice, which were held at the offset of that bicrystal's grains, and r²SCAN relaxed the 19 Å between them again, in a slab with about 7 Å or more of each. At 1.15 guests per nm², a learned potential proposed the guest's sites, r²SCAN relaxed 7 of them, and the lowest sound one was taken. Each denser cell starts from that site in a smaller repeat, with no new search, so it needn't be the lowest form at its coverage, and whether it would form wasn't calculated. Every cell was relaxed as a bicrystal with guests at one of its two boundaries, whose grains could part and slide, and then between perfect crystals as the clean one was. The guests are an ordered array, and not a random one. The dilute guest had no moment over 0.1 μB, so no cell has spin.", "tests": "On 15 ordered grain boundaries in 11 conductors, 25 Å of each crystal in the slab changed the resistance by at most 0.5%. Relaxing a region about 10 Å thicker around each of those boundaries changed its resistance by at most 2%. As a second code, SIESTA with TBtrans repeated 200 of our smaller ordered boundaries in PBEsol, on the same structures and by the same formula. Of those, 95 had a guest, and 183 were drawn at random. It gave no result on 2 more. Our DFT code's whole resistance differed from SIESTA's by a median 1.3%, and by at most 20%. In seven null tests, in which the guest was the host's own atom in a shaken supercell, the resistance came within 1.5% of the clean boundary's, and our margin for a real change is twice that. Without the refined run, what the guests add in the main method moved by a median 0.2% of the clean boundary's resistance, and by at most 3%, in 51 cells of 19 cases. A null test at copper's coherent twin was then 3.6% off, so without that run the margin is 7% at a boundary that reflects under a tenth.", "lab_check": "We found no usable measurement of what a known amount of an impurity adds to a boundary's resistance. On elemental metals' clean boundaries this method missed its lab check, as in earlier studies, since real polycrystals resisted up to several times as much.", "the_dilute_site": {"about": "In r²SCAN, PBEsol and RPBE, on r²SCAN's structures, scaled to each method's lattice, at a fixed length and at 0 K. A negative energy favours the boundary over the guest's lowest site in the bulk. In 20 tests, twice the area moved such an energy by about 0.04 eV on average (3 to 6% of the mean size), and by 0.2 eV at most. The lab check above isn't of these energies.", "sort": "an added atom", "distance_from_the_boundary's_plane_A": 0.48, "segregation_energy_eV": {"r²SCAN": -1.64, "PBEsol": -1.69, "RPBE": -1.48}}, "by_coverage": [{"guests_per_nm2": 1.15, "guests'_spacing_along_their_rows_and_between_those_A": [9.7, 9.0], "doubts": ["Some of these results are doubtful; see the notes after them."], "results": {"r²SCAN": {"specific_resistance_fOhm_m2": 0.438, "conductance_per_fOhm_m2": 1.135, "perfect_crystal's_ballistic_conductance_per_fOhm_m2": 2.26, "percent_of_channels_reflected": 49.7, "program's_estimate_of_the_k_sum's_error_in_the_conductance_percent": 0.9}, "PBEsol": {"specific_resistance_fOhm_m2": 0.442, "conductance_per_fOhm_m2": 1.128, "perfect_crystal's_ballistic_conductance_per_fOhm_m2": 2.25, "percent_of_channels_reflected": 49.8, "program's_estimate_of_the_k_sum's_error_in_the_conductance_percent": 0.8}, "LAK": {"specific_resistance_fOhm_m2": 0.432, "conductance_per_fOhm_m2": 1.147, "perfect_crystal's_ballistic_conductance_per_fOhm_m2": 2.27, "percent_of_channels_reflected": 49.6, "program's_estimate_of_the_k_sum's_error_in_the_conductance_percent": 0.9}}, "clean_boundary's_specific_resistance_fOhm_m2": {"r²SCAN": 0.404, "PBEsol": 0.407, "LAK": 0.397}, "added_resistance_fOhm_m2": {"r²SCAN": 0.034, "PBEsol": 0.034, "LAK": 0.035}, "added_as_percent_of_the_clean": {"r²SCAN": 8, "PBEsol": 8, "LAK": 9}, "agreement": "All 3 methods with a value have it raise the resistance, by 8% to 9%.", "in_r²SCAN": {"guest's_neighbours_within_1.25_times_its_shortest_bonds_A": {"Rh": [2.2, 2.23, 2.23, 2.28, 2.32, 2.32, 2.7, 2.7]}, "widening_over_the_clean_boundary_A": 0.12, "grains'_slide_from_the_start_A": 0.03, "largest_change_in_a_distance_under_3.5_A_from_the_start_A": 0.05, "guest's_Bader_charge_e": -0.33}, "notes_on_the_results": {"doubts": ["In r²SCAN and PBEsol and LAK this cell or the clean one lacks the second, refined self-consistent run, so their difference is less sure."]}}, {"guests_per_nm2": 2.31, "guests'_spacing_along_their_rows_and_between_those_A": [5.4, 8.1], "doubts": ["Some of these results are doubtful; see the notes after them."], "results": {"r²SCAN": {"specific_resistance_fOhm_m2": 0.49, "conductance_per_fOhm_m2": 1.071, "perfect_crystal's_ballistic_conductance_per_fOhm_m2": 2.25, "percent_of_channels_reflected": 52.5, "program's_estimate_of_the_k_sum's_error_in_the_conductance_percent": 0.9}, "PBEsol": {"specific_resistance_fOhm_m2": 0.492, "conductance_per_fOhm_m2": 1.067, "perfect_crystal's_ballistic_conductance_per_fOhm_m2": 2.24, "percent_of_channels_reflected": 52.4, "program's_estimate_of_the_k_sum's_error_in_the_conductance_percent": 0.8}, "LAK": {"specific_resistance_fOhm_m2": 0.484, "conductance_per_fOhm_m2": 1.082, "perfect_crystal's_ballistic_conductance_per_fOhm_m2": 2.27, "percent_of_channels_reflected": 52.4, "program's_estimate_of_the_k_sum's_error_in_the_conductance_percent": 0.8}}, "clean_boundary's_specific_resistance_fOhm_m2": {"r²SCAN": 0.404, "PBEsol": 0.407, "LAK": 0.397}, "added_resistance_fOhm_m2": {"r²SCAN": 0.086, "PBEsol": 0.084, "LAK": 0.088}, "added_as_percent_of_the_clean": {"r²SCAN": 21, "PBEsol": 21, "LAK": 22}, "agreement": "All 3 methods with a value have it raise the resistance, by 21% to 22%.", "in_r²SCAN": {"guest's_neighbours_within_1.25_times_its_shortest_bonds_A": {"Rh": [2.22, 2.25, 2.25, 2.32, 2.33, 2.33, 2.67, 2.67]}, "widening_over_the_clean_boundary_A": 0.24, "grains'_slide_from_the_start_A": 0.09, "largest_change_in_a_distance_under_3.5_A_from_the_start_A": 0.24, "guest's_Bader_charge_e": -0.35}, "notes_on_the_results": {"doubts": ["In r²SCAN and PBEsol and LAK this cell or the clean one lacks the second, refined self-consistent run, so their difference is less sure."]}}, {"guests_per_nm2": 4.62, "guests'_spacing_along_their_rows_and_between_those_A": [2.7, 8.1], "doubts": ["Some of these results are doubtful; see the notes after them."], "results": {"r²SCAN": {"specific_resistance_fOhm_m2": 0.504, "conductance_per_fOhm_m2": 1.056, "perfect_crystal's_ballistic_conductance_per_fOhm_m2": 2.26, "percent_of_channels_reflected": 53.2, "program's_estimate_of_the_k_sum's_error_in_the_conductance_percent": 0.8}, "PBEsol": {"specific_resistance_fOhm_m2": 0.505, "conductance_per_fOhm_m2": 1.052, "perfect_crystal's_ballistic_conductance_per_fOhm_m2": 2.24, "percent_of_channels_reflected": 53.1, "program's_estimate_of_the_k_sum's_error_in_the_conductance_percent": 0.7}, "LAK": {"specific_resistance_fOhm_m2": 0.506, "conductance_per_fOhm_m2": 1.058, "perfect_crystal's_ballistic_conductance_per_fOhm_m2": 2.27, "percent_of_channels_reflected": 53.5, "program's_estimate_of_the_k_sum's_error_in_the_conductance_percent": 0.8}}, "clean_boundary's_specific_resistance_fOhm_m2": {"r²SCAN": 0.404, "PBEsol": 0.407, "LAK": 0.397}, "added_resistance_fOhm_m2": {"r²SCAN": 0.099, "PBEsol": 0.098, "LAK": 0.109}, "added_as_percent_of_the_clean": {"r²SCAN": 25, "PBEsol": 24, "LAK": 28}, "agreement": "All 3 methods with a value have it raise the resistance, by 24% to 28%.", "in_r²SCAN": {"guest's_neighbours_within_1.25_times_its_shortest_bonds_A": {"Rh": [2.26, 2.26, 2.3, 2.3, 2.37, 2.37], "S": [2.69, 2.69]}, "widening_over_the_clean_boundary_A": 0.42, "grains'_slide_from_the_start_A": 0.02, "largest_change_in_a_distance_under_3.5_A_from_the_start_A": 0.33, "guest's_Bader_charge_e": -0.29}, "notes_on_the_results": {"doubts": ["In r²SCAN and PBEsol and LAK this cell or the clean one lacks the second, refined self-consistent run, so their difference is less sure."]}}], "the_boundary": {"about": "In r²SCAN, for the clean boundary in the periodic bicrystal. A bond joins atoms within 3.24 Å. An atom is disturbed if its neighbours lie, as a root mean square, over a tenth of the shortest bond from their places in either grain.", "lattice_constants_A": [3.801, 3.801, 3.801], "energy_J_m2": 1.179, "excess_volume_A3_per_A2": 0.27, "repeat's_area_A2": 21.7, "the_boundary's_plane_is": "a glide plane", "disturbed_atoms_per_nm2": 36.9, "net_bonds_missing_per_nm2": 27.7, "shortest_distances_A": {"bicrystal": {"Rh–Rh": 2.49}, "bulk": {"Rh–Rh": 2.69}}}, "structure_at_4.62_guests_per_nm2": {"guest's_place_among_the_atoms_between_counted_from_0": 15, "repeat_in_the_plane_A": [[2.6874, 0.0, 0.0], [0.0, 8.0623, 0.0]], "lower_crystal": {"fills_the_heights_below_A": 2.666, "vectors_A": [[-2.6874, 0.0, 0.0], [0.0, -8.0623, 0.0], [1.3437, 2.2395, 0.6334]], "atoms_A": [["Rh", 2.015, 6.043, 6.15]]}, "atoms_between_A": [["Rh", 0.671, 2.906, 2.981], ["Rh", 2.015, 5.145, 3.617], ["Rh", 0.671, 7.377, 4.253], ["Rh", 2.015, 1.565, 4.875], ["Rh", 0.671, 3.806, 5.516], ["Rh", 2.015, 6.039, 6.166], ["Rh", 0.671, 0.239, 6.761], ["Rh", 2.015, 2.471, 7.421], ["Rh", 0.671, 4.692, 8.058], ["Rh", 2.015, 6.948, 8.648], ["Rh", 0.671, 1.11, 9.29], ["Rh", 2.015, 3.284, 10.033], ["Rh", 0.671, 5.663, 10.623], ["Rh", 2.015, 7.9, 11.149], ["Rh", 0.671, 1.812, 12.032], ["S", 2.015, 4.328, 12.041], ["Rh", 2.015, 6.316, 13.113], ["Rh", 0.671, 3.782, 13.826], ["Rh", 2.015, 1.47, 14.361], ["Rh", 0.671, 7.361, 15.089], ["Rh", 2.015, 5.132, 15.746], ["Rh", 0.671, 2.856, 16.338], ["Rh", 2.015, 0.651, 16.967], ["Rh", 0.671, 6.469, 17.614], ["Rh", 2.015, 4.2, 18.232], ["Rh", 0.671, 1.972, 18.887], ["Rh", 2.015, 7.803, 19.513], ["Rh", 0.671, 5.559, 20.126], ["Rh", 2.015, 3.327, 20.771], ["Rh", 0.671, 1.087, 21.404], ["Rh", 2.015, 6.903, 22.04]], "upper_crystal": {"fills_the_heights_above_A": 22.355, "vectors_A": [[2.6874, 0.0, 0.0], [0.0, 8.0623, 0.0], [-1.3437, -2.2395, 0.6334]], "atoms_A": [["Rh", 0.671, 1.984, 18.871]]}}, "run_times": ["r²SCAN relaxation between two leads, in our DFT code (52 atoms): 14 s on one H200.", "r²SCAN relaxation of a bicrystal and its third vector, in our DFT code, 4 runs (76 to 153 atoms): 35 to 593 s each on 32 vCPUs (AMD EPYC, AMD EPYC 9755, Intel Xeon).", "r²SCAN relaxation between two leads, in our DFT code, 3 runs (53 to 201 atoms): 107 to 1,051 s each on 32 vCPUs (AMD EPYC, AMD EPYC 9755).", "r²SCAN transmission in our DFT code, 2 runs (78 to 305 atoms): 41 to 360 s each on one H100.", "PBEsol transmission in our DFT code (305 atoms): 376 s on one H100.", "LAK transmission in our DFT code (305 atoms): 408 s on one H100.", "PBEsol transmission in our DFT code, 3 runs (78 to 157 atoms): 831 to 3,345 s each on 32 vCPUs (AMD EPYC 9755, Intel Xeon).", "LAK transmission in our DFT code, 3 runs (78 to 157 atoms): 751 to 3,842 s each on 32 vCPUs (AMD EPYC 9755, Intel Xeon).", "r²SCAN transmission in our DFT code, 2 runs (79 to 157 atoms): 1,308 to 2,339 s each on 32 vCPUs (AMD EPYC 9755, Intel Xeon).", "r²SCAN relaxation of a bicrystal and its third vector, in our DFT code, 2 runs (38 to 39 atoms): 23 to 122 s each on 16 vCPUs (AMD EPYC, Intel Xeon 6975P-C)."]}